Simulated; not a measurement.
{"material": "Ti(0001) on TiSi₂(111) (C54 structure)", "family": "metal films on ceramics with which they would react", "design": {"metal": "Ti(0001)", "substrate": "TiSi2(111)"}, "interface": "Ti(0001) on TiSi₂(111) (C54 structure)", "metal_structure": "hcp", "model": "A clean film on a clean face, at 0 K. It is strained to a common cell with at least six of its atoms to a layer, and never to a smaller one or a multiple of that, even where the two lattices match, so it usually meets the face at many different sites. The work of adhesion is the work to part them, or twice the metal's surface energy if that is less. The contact angle follows from it by the Young–Dupré equation.", "method": "r²SCAN+rVV10 with PAW at 450 eV, in the DFT code. The learned potential PET-MAD searched for the face's reconstruction and the film's placing, and DFT relaxed the lowest that it found, with the ceramic's lower half held and the film's outer layers rigid. There is no dipole correction. Each material's crystal and surface energy, and an insulator's band edges, were calculated once beforehand, and aren't among this design's timed runs.", "check_against_measurements": {"summary": "This method failed its check. On 45 pairs that would react, changes in the work of adhesion were 1.3 J/m² from those of liquid drops, mostly read at second hand, where 0.45 was allowed and predicting none gives 0.94. Under half of the large changes had the right sign. The drops' works were divided by 0.78, for temperature. A real drop lies on the products of its reaction, while this film lies on the unreacted crystal. The angle was not scored, and the height and any barrier are unchecked.", "properties": {}}, "work_of_adhesion_J_per_m2": 3.85, "work_to_part_J_per_m2": 3.85, "work_to_part_before_sides_relax_J_per_m2": 4.57, "work_to_part_by_PET_MAD_J_per_m2": 3.66, "given_back_as_sides_relax_J_per_m2": {"film": 0.29, "ceramic": 0.43}, "contact_angle_degrees": 53, "metal_surface_energy_J_per_m2": 2.4, "ceramic_surface_energy_mean_of_both_faces_J_per_m2": 1.87, "first_layer_above_highest_ceramic_atom_angstrom": 1.54, "first_layer_to_nearest_ceramic_atom": {"Ti–Si": {"least_angstrom": 2.36, "mean_angstrom": 2.53, "film_atoms": 12, "film_atoms_near_the_least": 12, "near_means_within_angstrom": 0.35}, "Ti–Ti": {"least_angstrom": 2.78, "mean_angstrom": 3.24, "film_atoms": 12, "film_atoms_near_the_least": 5, "near_means_within_angstrom": 0.35}}, "in_the_top_angstrom_of_a_cell_of_the_bare_face": "2 Si and 1 Ti", "area_angstrom2": 89.8, "film_principal_strains": [0.0195, -0.011], "angle_as_laid_between_film_shortest_in_plane_bond_and_face_shortest_repeat_degrees": 7.8, "k_mesh": [4, 2, 1], "crystals": ["TiSi₂ is indexed in Fddd, with a = 4.771 Å, b = 8.210 Å, c = 8.514 Å, as DFT relaxed it. It started from the Crystallography Open Database's entry 1532210, which PET-MAD relaxed first."], "structure_relaxed_by_PET_MAD": {"cell_angstrom": [[-3.549, 4.73, 0.0], [-11.892, -9.46, 0.0], [0.0, 0.0, 30.017]], "elements": ["Si", "Si", "Si", "Si", "Si", "Si", "Si", "Si", "Ti", "Ti", "Ti", "Ti", "Ti", "Ti", "Ti", "Ti", "Si", "Si", "Si", "Si", "Si", "Si", "Si", "Si", "Si", "Si", "Si", "Si", "Si", "Si", "Si", "Si", "Ti", "Ti", "Ti", "Ti", "Ti", "Ti", "Ti", "Ti", "Si", "Si", "Si", "Si", "Si", "Si", "Si", "Si", "Si", "Si", "Si", "Si", "Si", "Si", "Si", "Si", "Ti", "Ti", "Ti", "Ti", "Ti", "Ti", "Ti", "Ti", "Si", "Si", "Si", "Si", "Si", "Si", "Si", "Si", "Ti", "Ti", "Ti", "Ti", "Ti", "Ti", "Ti", "Ti", "Ti", "Ti", "Ti", "Ti", "Ti", "Ti", "Ti", "Ti", "Ti", "Ti", "Ti", "Ti", "Ti", "Ti", "Ti", "Ti", "Ti", "Ti", "Ti", "Ti", "Ti", "Ti", "Ti", "Ti", "Ti", "Ti", "Ti", "Ti", "Ti", "Ti", "Ti", "Ti", "Ti", "Ti", "Ti", "Ti", "Ti", "Ti", "Ti", "Ti"], "positions_angstrom": [[-9.618, -2.09, 5.5], [-4.87, -2.09, 5.5], [-3.672, 2.64, 5.5], [-10.816, -6.82, 5.5], [-8.339, -4.016, 6.138], [-7.14, 0.714, 6.138], [-2.392, 0.714, 6.138], [-13.086, -4.016, 6.138], [-7.182, -1.746, 6.47], [-2.434, -1.746, 6.47], [-13.128, -6.477, 6.47], [-8.38, -6.477, 6.47], [-6.009, -4.522, 7.251], [-4.811, 0.208, 7.251], [-11.955, -9.253, 7.251], [-10.757, -4.522, 7.251], [-9.552, -2.315, 7.841], [-4.804, -2.315, 7.841], [-3.605, 2.415, 7.841], [-10.75, -7.046, 7.841], [-7.161, -0.378, 8.609], [-2.413, -0.378, 8.609], [-13.107, -5.108, 8.609], [-8.36, -5.108, 8.609], [-7.238, -2.9, 8.888], [-6.039, 1.83, 8.888], [-13.184, -7.63, 8.888], [-11.986, -2.9, 8.888], [-9.595, -0.939, 9.843], [-4.847, -0.939, 9.843], [-3.648, 3.791, 9.843], [-10.793, -5.669, 9.843], [-9.564, -3.48, 10.164], [-4.817, -3.48, 10.164], [-3.618, 1.25, 10.164], [-10.763, -8.21, 10.164], [-7.222, -1.567, 11.106], [-2.459, -1.563, 11.074], [-13.129, -6.292, 11.074], [-8.407, -6.269, 11.074], [-7.168, -4.1, 11.402], [-5.974, 0.612, 11.356], [-1.214, 0.633, 11.407], [-11.896, -4.095, 11.351], [-9.562, -2.114, 12.411], [-4.822, -2.13, 12.383], [-3.536, 2.557, 12.309], [-10.76, -6.894, 12.353], [-9.622, -4.655, 12.672], [-8.395, 0.052, 12.714], [-3.668, 0.064, 12.63], [-14.353, -4.671, 12.636], [-7.24, -2.764, 13.422], [-6.071, 1.947, 13.321], [-13.165, -7.472, 13.5], [-12.0, -2.719, 13.31], [-5.986, -0.515, 14.107], [-1.221, -0.623, 13.879], [-11.97, -5.194, 13.797], [-7.251, -5.258, 14.184], [-9.667, -3.269, 14.831], [-4.806, -3.282, 14.784], [-3.563, 1.547, 14.671], [-10.898, -8.131, 14.839], [-8.571, -0.946, 15.629], [-3.678, -0.879, 15.366], [-13.808, -5.991, 15.373], [-10.049, -5.708, 15.351], [-7.166, -3.007, 15.767], [-5.869, 1.789, 15.63], [-13.433, -8.893, 15.957], [-12.064, -2.754, 15.619], [-7.981, -2.039, 17.922], [-9.646, 0.389, 17.608], [-10.647, -2.293, 17.59], [-11.972, -4.902, 16.979], [-12.473, 0.055, 17.412], [-13.8, -2.573, 17.559], [-15.052, -5.156, 17.431], [-15.936, -8.45, 17.382], [-16.761, -2.64, 17.754], [-17.717, -6.048, 17.622], [-18.886, -8.934, 17.47], [-20.621, -6.467, 17.345], [-8.224, -0.28, 19.963], [-9.914, 2.057, 19.927], [-11.105, -0.649, 19.801], [-12.231, -3.328, 19.769], [-9.348, -3.094, 19.937], [-14.074, -0.934, 19.704], [-15.138, -3.722, 19.871], [-16.03, -6.665, 19.724], [-13.325, -5.922, 19.837], [-17.917, -4.257, 19.83], [-19.017, -7.085, 19.767], [-17.216, -9.434, 19.713], [-8.014, -1.9, 22.204], [-9.789, 0.465, 22.204], [-10.883, -2.295, 22.204], [-11.978, -5.054, 22.204], [-12.658, 0.07, 22.204], [-13.753, -2.689, 22.204], [-14.848, -5.448, 22.204], [-15.942, -8.208, 22.204], [-16.622, -3.083, 22.204], [-17.717, -5.842, 22.204], [-18.812, -8.602, 22.204], [-20.586, -6.236, 22.204], [-8.241, -0.192, 24.517], [-10.015, 2.173, 24.517], [-11.11, -0.586, 24.517], [-12.205, -3.346, 24.517], [-9.335, -2.952, 24.517], [-13.979, -0.981, 24.517], [-15.074, -3.74, 24.517], [-16.169, -6.499, 24.517], [-13.3, -6.105, 24.517], [-17.944, -4.134, 24.517], [-19.038, -6.894, 24.517], [-17.264, -9.259, 24.517]]}, "structure_relaxed_by_DFT": {"cell_angstrom": [[-3.549, 4.73, 0.0], [-11.892, -9.46, 0.0], [0.0, 0.0, 30.017]], "elements": ["Si", "Si", "Si", "Si", "Si", "Si", "Si", "Si", "Ti", "Ti", "Ti", "Ti", "Ti", "Ti", "Ti", "Ti", "Si", "Si", "Si", "Si", "Si", "Si", "Si", "Si", "Si", "Si", "Si", "Si", "Si", "Si", "Si", "Si", "Ti", "Ti", "Ti", "Ti", "Ti", "Ti", "Ti", "Ti", "Si", "Si", "Si", "Si", "Si", "Si", "Si", "Si", "Si", "Si", "Si", "Si", "Si", "Si", "Si", "Si", "Ti", "Ti", "Ti", "Ti", "Ti", "Ti", "Ti", "Ti", "Si", "Si", "Si", "Si", "Si", "Si", "Si", "Si", "Ti", "Ti", "Ti", "Ti", "Ti", "Ti", "Ti", "Ti", "Ti", "Ti", "Ti", "Ti", "Ti", "Ti", "Ti", "Ti", "Ti", "Ti", "Ti", "Ti", "Ti", "Ti", "Ti", "Ti", "Ti", "Ti", "Ti", "Ti", "Ti", "Ti", "Ti", "Ti", "Ti", "Ti", "Ti", "Ti", "Ti", "Ti", "Ti", "Ti", "Ti", "Ti", "Ti", "Ti", "Ti", "Ti", "Ti", "Ti"], "positions_angstrom": [[-9.618, -2.09, 5.5], [-4.87, -2.09, 5.5], [-3.672, 2.64, 5.5], [-10.816, -6.82, 5.5], [-8.339, -4.016, 6.138], [-7.14, 0.714, 6.138], [-2.392, 0.714, 6.138], [-13.086, -4.016, 6.138], [-7.182, -1.746, 6.47], [-2.434, -1.746, 6.47], [-13.128, -6.477, 6.47], [-8.38, -6.477, 6.47], [-6.009, -4.522, 7.251], [-4.811, 0.208, 7.251], [-11.955, -9.253, 7.251], [-10.757, -4.522, 7.251], [-9.552, -2.315, 7.841], [-4.804, -2.315, 7.841], [-3.605, 2.415, 7.841], [-10.75, -7.046, 7.841], [-7.161, -0.378, 8.609], [-2.413, -0.378, 8.609], [-13.107, -5.108, 8.609], [-8.36, -5.108, 8.609], [-7.238, -2.9, 8.888], [-6.039, 1.83, 8.888], [-13.184, -7.63, 8.888], [-11.986, -2.9, 8.888], [-9.595, -0.939, 9.843], [-4.847, -0.939, 9.843], [-3.648, 3.791, 9.843], [-10.793, -5.669, 9.843], [-9.564, -3.48, 10.164], [-4.817, -3.48, 10.164], [-3.618, 1.25, 10.164], [-10.763, -8.21, 10.164], [-7.241, -1.558, 11.084], [-2.472, -1.556, 11.064], [-13.151, -6.288, 11.059], [-8.432, -6.264, 11.069], [-7.171, -4.098, 11.426], [-5.974, 0.615, 11.381], [-1.228, 0.642, 11.4], [-11.925, -4.088, 11.348], [-9.586, -2.111, 12.395], [-4.839, -2.103, 12.362], [-3.548, 2.573, 12.299], [-10.783, -6.882, 12.343], [-9.629, -4.656, 12.688], [-8.415, 0.052, 12.699], [-3.675, 0.072, 12.63], [-14.359, -4.664, 12.638], [-7.262, -2.72, 13.424], [-6.102, 1.977, 13.331], [-13.175, -7.477, 13.502], [-12.005, -2.717, 13.318], [-6.007, -0.498, 14.102], [-1.253, -0.612, 13.851], [-11.987, -5.201, 13.793], [-7.259, -5.252, 14.144], [-9.69, -3.268, 14.855], [-4.807, -3.271, 14.757], [-3.569, 1.563, 14.681], [-10.906, -8.139, 14.856], [-8.499, -0.96, 15.501], [-3.675, -0.87, 15.312], [-13.857, -5.965, 15.321], [-10.074, -5.698, 15.341], [-7.162, -3.055, 15.721], [-5.89, 1.77, 15.629], [-13.415, -8.889, 15.932], [-12.076, -2.71, 15.631], [-7.992, -2.043, 17.822], [-9.636, 0.327, 17.532], [-10.656, -2.318, 17.606], [-12.002, -4.887, 16.954], [-12.438, 0.036, 17.378], [-13.828, -2.568, 17.563], [-15.074, -5.171, 17.413], [-15.976, -8.478, 17.349], [-16.77, -2.646, 17.728], [-17.699, -6.048, 17.594], [-18.876, -9.002, 17.458], [-20.556, -6.527, 17.3], [-8.231, -0.298, 19.885], [-9.9, 2.037, 19.821], [-11.095, -0.668, 19.754], [-12.197, -3.371, 19.75], [-9.318, -3.112, 19.869], [-14.049, -0.94, 19.681], [-15.139, -3.783, 19.821], [-16.011, -6.675, 19.698], [-13.282, -5.915, 19.761], [-17.92, -4.276, 19.767], [-18.982, -7.111, 19.718], [-17.2, -9.496, 19.666], [-8.014, -1.9, 22.128], [-9.789, 0.465, 22.128], [-10.883, -2.294, 22.128], [-11.978, -5.054, 22.128], [-12.658, 0.071, 22.128], [-13.753, -2.688, 22.128], [-14.847, -5.448, 22.128], [-15.942, -8.207, 22.128], [-16.622, -3.083, 22.128], [-17.717, -5.842, 22.128], [-18.812, -8.601, 22.128], [-20.586, -6.236, 22.128], [-8.24, -0.192, 24.441], [-10.015, 2.173, 24.441], [-11.11, -0.586, 24.441], [-12.205, -3.346, 24.441], [-9.335, -2.951, 24.441], [-13.979, -0.98, 24.441], [-15.074, -3.74, 24.441], [-16.169, -6.499, 24.441], [-13.299, -6.105, 24.441], [-17.943, -4.134, 24.441], [-19.038, -6.893, 24.441], [-17.264, -9.258, 24.441]]}, "notes_on_the_results": {"warnings": ["The ceramic itself would cleave for less than the work of adhesion, at 3.74 J/m².", "By PET-MAD's energies of known phases, these two would react, by 0.49 eV an atom. This is their contact before any new phase has grown."]}, "run_times": ["search of a film's placings with PET-MAD (120 atoms): 87 s on 16 vCPUs (AMD EPYC).", "r²SCAN+rVV10 relaxation of a slab, 5 runs (48 to 120 atoms): 67 to 471 s each on 16 vCPUs (AMD EPYC, Intel Xeon)."]}